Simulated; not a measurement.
{"formula": "HgCdO2", "space_group": "C2/m", "property": "point defect", "of": {"defect": "La on Hg's site"}, "method": {"name": "r²SCAN supercell at one k-point, searched from several starting structures in PBEsol, relaxed in VASP, given its energies by single points in our DFT code, corrected for its size, and set against HSE06's band edges", "program": "VASP 6.6.1 for the supercells' structures, with our DFT code for their energies, our DFT code for the band edges and the permittivity, and pydefect 0.10.1 for the correction", "known_error": "Twenty donors' levels were 0.15 eV from measured ones on average, but the seven deeper than 0.1 eV were 0.4 off and the worst 1.4; formation energies were 0.5 eV off for Schottky and Frenkel pairs, nearly all in halides, and a like calculation of neutral oxygen vacancies was 0.8 eV off. All those tests but the oxygen vacancies' had VASP's energies for the supercells, and not our DFT code's. The cells weren't relaxed again in our DFT code, which would usually change the energies only slightly."}, "notes": ["Charges from +1 to −1 were calculated, in a supercell of 64 atoms whose images lie 10.5 Å apart. There, at one mean-value k-point, away from Γ, VASP relaxed eleven defect structures with PBEsol, and then, with r²SCAN, the best at each charge that the defect held. A relaxation stops, often at its first step in the second functional, once it is predicted to gain under 4 meV more in the first or 8 meV in the second, and that gain is counted. One that runs out of steps may have up to 50 meV left. The size correction (after Kumagai and Oba) uses a static permittivity of 7.7 to 10.9 by axis.", "Only the nearest neighbours are listed, so longer bonds may be left out.", "The remaining notes are on the crystal's structure and ground state.", "The gap of an oxide of Zn, Cd, In or tetravalent Sn in r²SCAN is often half the real one."], "caution": "Some of these results are doubtful; see the notes after them.", "structure": {"cell": {"a": 6.036, "b": 3.473, "c": 6.241, "beta": 99.71}, "sites": [["Hg", "2a", 0, 0, 0], ["Cd", "2d", 0, 0.5, 0.5], ["O", "4i", 0.1336, 0, 0.3123]], "relaxed_in": "r²SCAN", "starting_structure": "a calculated one from the Materials Project"}, "values": {"host_band_gap_eV": 1.93, "stable_charges": [1, 0], "further_charges_may_be_stable": true, "transition_levels": [{"charges": "+1/0", "above_valence_band_eV": 1.86, "below_conduction_band_eV": 0.07, "kind": "shallow donor"}], "formation_energy_with_fermi_level_at_valence_band_top_eV": {"+1": 1.56, "0": 3.42}, "formation_energy_with_fermi_level_in_mid_gap_eV": 2.53, "growth_for_these_energies": {"chemical_potentials_from_elements_at_0_K_eV": {"La": -8.08, "Hg": 0.0}, "in_equilibrium_with": ["elemental Hg", "solid CdO from the Materials Project", "solid La₂HgO₄ from the Materials Project"]}}, "ground_state": {"method": "r²SCAN", "program": "our DFT code", "energy_above_hull_meV_per_atom": 0, "magnetic_order": "none"}, "notes_on_the_results": {"notes": ["The perfect crystal gains by a distortion that a defect or a carrier set off in the larger supercell, so it is probably unstable at 0 K, and these numbers are for the undistorted form.", "Aligned by the mean electrostatic potential, HSE06's valence-band top lies 0.70 eV below r²SCAN's, and its conduction-band bottom 0.30 eV above r²SCAN's, whose gap is 0.93 eV with the supercell's settings. These values leave out spin–orbit coupling, which widens the ground state's gap by 0.04 eV. Unless it is said below, a deep level stays put while those edges move, so its depth changes by that edge's shift.", "The formation energies and levels are from single points in our DFT code with r²SCAN, at the same k-point, on the structures that VASP relaxed: the perfect cell's and the defect's at charges of +1, 0 and −1. The elements' energies are our DFT code's too, as the chemical potentials are. The structures, the spins, the orbitals that decide which states count and the band masses are VASP's. So are r²SCAN's own gap and band edges above.", "With r²SCAN, VASP also ran the states that are stable or nearly so in a larger supercell, of 128 atoms whose images lie 13.9 Å apart, but at a charge of +1, a distortion arises there by which the perfect crystal itself gains 0.08 eV. In that cell the formation energy differs from the first cell's by roughly −0.9 eV at a charge of +1. That includes the effect of the cell's size, and where a state distorts the crystal, it is counted from the perfect crystal with that distortion. All these states keep the first cell's energies, which are less sure than usual, and the undistorted crystal is probably unstable at 0 K.", "The level (+1/0) is shallow: no deeper state of its electron was found by a search that began in PBEsol, and a hydrogen-like model with a calculated band mass of 0.38 free-electron masses binds it by roughly 0.069 eV.", "At a charge of +1, it has 4 O at 2.12 to 2.56 Å, where Hg had 2 O at 1.98 Å, and lies 0.9 Å off the site.", "By these energies the crystal can't form from O₂ at 1000 K and 1 bar (−1.10 eV for O), so the growth that needs the least of that gas is taken, whether or not it is the best.", "Where La has a partly filled d or f shell, its levels are less sure, since r²SCAN misplaces such a shell. At a charge of −1 the extra electrons spread widely from each of the search's usual starting structures that settled in PBEsol, whose conduction band lies too low. So three distorted starting structures were relaxed again at a k-point where that band lies 1.05 eV higher. None gave a settled structure with those electrons localised in the gap. A DX centre isn't ruled out.", "With the Fermi level at the valence-band top, the formation energy is 6.27 eV at a charge of −1. By these runs that charge is never stable, and in a larger cell the defect may not keep it."]}, "run_times": {"this_property": ["Our DFT code, r²SCAN single point, 5 runs: from 7 s (4 atoms, 147 k-points) to 91 s (64 atoms, 1 k-point, spin-polarised) on 4 vCPUs, summing to 4.5 min.", "Our DFT code, HSE06 single point (4 atoms, 256 k-points): 23 s on 16 vCPUs (AMD EPYC).", "Our DFT code, r²SCAN single point with band energies (4 atoms, 288 k-points, bands at 4 k-points): 6 s on 4 vCPUs (AMD EPYC).", "Our DFT code, r²SCAN DFPT Γ-point phonons, permittivity and Born charges with their ground state (4 atoms, 324 k-points, further k-points of its own for the field's response): 33 s on 16 vCPUs (Intel Xeon).", "pydefect, finite-size charge corrections, 11 runs: 2 to 3 s each on 4 vCPUs (AMD EPYC), summing to 31 s.", "Its runs, timed or not, include those on the perfect crystal, and any on an element, but not those behind its hull of competing phases."]}}